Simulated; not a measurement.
{"step": "RuCl(CO)2* → Ru(CO)2* + Cl*", "face": "CsCl-type RuSi(110)", "about": "Part of a network of reactions for the thermal atomic layer deposition of RuSi on itself. The slab was cut from the crystal at rev-vdW-DF2's lattice (a = 2.931 Å), and is 6.3 Å thick, with its lowest 50% of atoms held and Ru and Si outermost. In rev-vdW-DF2 it had the lowest surface energy of 8 endings of 5 low-index faces that aren't polar, each in its smallest cell, at chemical potentials midway between those of the film's equilibria with its two neighbouring solids. In rev-vdW-DF2's tests of this slab with Cl, CO and an adatom, a finer k-mesh than the energies' moved an energy of adsorption by up to 0.03 eV (1.5%), a wider cell (where the site was the same) by 0.02 eV (1.1%), and more held layers by 0.04 eV (2.2%), where the percentages are of those energies' mean size. The film is taken to be this form of the crystal, though it may grow in another, or be amorphous.", "method": "Plane-wave PAW DFT in our DFT code. rev-vdW-DF2 made the structures and vibrations, from starts that learned potentials proposed, and r²SCAN+rVV10, optB88-vdW and RPBE are single points on those structures. optB88-vdW is close kin to rev-vdW-DF2, so their agreement shows little, and RPBE has no dispersion, so it binds large fragments too weakly. A star marks what is adsorbed. Each fragment is alone in its cell on a clean face, where a film that grows is crowded and rough. Energies are electronic, with no zero-point energy unless they say so. The slab is Ru32Si32, with its lowest 32 atoms held, in a cell of 0.97 nm² by 22.5 Å, with a dipole correction. Its k-mesh is 2×2 shifted for structures and 3×3 for energies, which are extrapolated from a Gaussian smearing of 0.2 eV. Each energy had a search for lower electronic states. rev-vdW-DF2's also tested for a magnet, and the other methods have spin only where it found one. Wavenumbers are with the slab held still, so by the reduced mass the stretch of a bond to one of its atoms is too low, by up to about half where that atom is much the lighter. Reactants and products are each at their lowest found, and apart, from runs that aren't among those timed here. Atoms count as bonded within 1.22 times the sum of their covalent radii plus 0.1 Å, and hollows of different stacking aren't told apart.", "search": "The learned potential PET-MAD began 18 scans and 40 guesses with the bonds half made, and refined the lowest, which it also tried at 24 other places. Another learned potential climbed from 32 copies of the lowest tops. DFT tried 3 of the lowest paths, and a lower one may exist. Moves between sites and conformers are taken to be faster than the step. One calculator jumped between all these structures, which is the likely cause of any warning on its trajectory's energy.", "known_errors": ["Against 15 barriers of small molecules on Ru, Rh, Ir and NiAl, derived from measurements (three are those of functionals that match molecular beams, one of them RPBE), the mean absolute error was 0.41 eV (46% of the mean size) in rev-vdW-DF2, 0.50 (55%) in r²SCAN+rVV10, 0.35 (39%) in optB88-vdW and 0.16 (18%) in RPBE. On average rev-vdW-DF2 put the 7 from the gas 0.56 eV (77%) too low, the 5 splittings on the surface 0.29 eV (31%) too low and the 3 recombinations 0.28 eV (22%) too high. In rev-vdW-DF2, 29 differences between them of over 0.2 eV (0.87 on average) were 58% off, and 86% had the right sign. So rev-vdW-DF2 missed our pass mark (0.2 eV and 25%, with differences under 50% off and 85% right in sign). RPBE met it. Trends between faces are barely tested. No measured case had a halogen, a precursor or a large ligand, or was on Mo or a silicide.", "In all 26 whole reactions that were checked against tabulated enthalpies (of metal halides, carbonyls and RuO₄), all four methods put the way from the gaseous precursor to the film too far uphill, by a mean 1.6 to 1.9 eV a molecule (47% to 57% of the mean size). Their spread doesn't show this error, and how it's shared among the steps is unknown.", "A random 162 steps were searched again on PET-MAD alone, about three times as hard and from another seed. In rev-vdW-DF2 its top was over 0.1 eV lower (about 14% of a typical barrier) in 24, and that much higher in 11. Only 10 of the lower ones were converged saddles that lead to the products, and those were at most 0.5 eV lower.", "As a test of the program alone, VASP made r²SCAN+rVV10 single points on the same structures for 1099 steps of smaller fragments without spin. Its barriers differed from our DFT code's by a mean 0.004 eV (0.6% of their mean size), and by at most 0.03."], "outcome": "The top is a saddle that was converged on DFT's forces, with a negative curvature along its mode. DFT relaxations from its two sides gave the structures before and after it. Those could stop at 0.05 eV/Å, so either may be a shelf and no true minimum. The saddle's mode hardly changes the reacting Ru–Cl distance, so it's mainly another motion, such as a turn, a slide or an approach to the slab.", "top_above_the_reactants_eV": {"rev-vdW-DF2": 0.35, "r²SCAN+rVV10": 0.38, "optB88-vdW": 0.33, "RPBE": 0.4, "range": "0.07 eV, 19% of their mean size (0.05 eV without RPBE)"}, "reaction_energy_eV": {"rev-vdW-DF2": 0.32, "r²SCAN+rVV10": 0.35, "optB88-vdW": 0.33, "RPBE": 0.35, "range": "0.03 eV, 9% of their mean size (0.03 eV without RPBE)", "signs": "agree"}, "rates": {"about": "By transition-state theory, at kT/h over the highest in free energy of the top and the two sides, with no tunnelling, diffusion or count of equivalent paths. Where two fragments meet, a constant is per site, and is to be multiplied by both coverages. The adsorbate's atoms vibrate harmonically on a rigid slab, with imaginary modes and those under 50 cm⁻¹ raised to that, which understates the entropy of what is loosely bound.", "°C": [200, 300, 400], "forward": {"rev-vdW-DF2_zero_point_change_to_the_top_eV": -0.03, "rev-vdW-DF2_prefactor_over_the_top_at_300_°C_per_s": "6.4e+12", "log10_rate_constant_per_s": {"rev-vdW-DF2": [9.3, 9.9, 10.4], "r²SCAN+rVV10": [9.0, 9.7, 10.2], "optB88-vdW": [9.5, 10.1, 10.5], "RPBE": [8.8, 9.5, 10.0], "range": [0.7, 0.6, 0.5], "range_without_RPBE": [0.5, 0.4, 0.3]}}, "backward": {"rev-vdW-DF2_zero_point_change_to_the_top_eV": 0.0, "rev-vdW-DF2_prefactor_over_the_top_at_300_°C_per_s": "1.8e+12", "log10_rate_constant_per_s": {"rev-vdW-DF2": [12.0, 12.0, 12.1], "r²SCAN+rVV10": [12.0, 12.0, 12.1], "optB88-vdW": [12.3, 12.3, 12.3], "RPBE": [11.8, 11.9, 12.0], "range": [0.5, 0.4, 0.3], "range_without_RPBE": [0.3, 0.3, 0.2]}}}, "in_rev-vdW-DF2": {"apart": {"RuCl(CO)2*": "Ru to 2 Ru and 2 Si; C to 1 Ru; Cl to 1 Ru", "Ru(CO)2*": "Ru to 2 Ru and 2 Si; C to 1 Ru", "Cl*": "Cl to 2 Ru"}, "along_the_path": {"before": {"eV_against_the_top_on_the_structures_mesh": -0.1, "parting_Ru1–Cl6_Å": 2.6, "bonded": "Ru to 2 Ru and 2 Si; C to 1 Ru; Cl to 1 Ru"}, "top": {"eV_against_the_top_on_the_structures_mesh": 0.0, "parting_Ru1–Cl6_Å": 3.82, "bonded": "Ru to 2 Ru and 2 Si; C to 1 Ru; Cl to 1 Ru"}, "after": {"eV_against_the_top_on_the_structures_mesh": -0.1, "parting_Ru1–Cl6_Å": 4.77, "bonded": "Ru to 2 Ru and 2 Si; C to 1 Ru; Cl to 2 Ru and 1 Si"}}, "at_the_top": {"bonds_to_the_slab_Å": {"Ru1–Si(s)": [2.31, 2.32], "Ru1–Ru(s)": [2.81, 2.84], "C4–Ru(s)": [1.94], "Cl6–Ru(s)": [2.45]}, "own_bonds_Å": {"Ru1–C2": 1.9, "C2–O3": 1.16, "Ru1–C4": 2.17, "C4–O5": 1.18}, "bader_charge_e": -1.26, "bader_charges_e": {"Ru1": -0.17, "C2": 0.84, "O3": -1.1, "C4": 0.74, "O5": -1.07, "Cl6": -0.51}, "work_function_eV": {"clean": 5.14, "with_it": 5.65}, "d_band_centre_of_the_bonded_atoms_when_clean_eV": -1.33, "largest_move_of_a_slab_atom_Å": 0.27, "wavenumbers_cm-1": "27i 44 48 71 79 110 137 165 203 239 327 403 414 416 461 483 1840 1943", "structure_Å": "Ru1 0.00 0.00 1.71; C2 -1.38 0.98 2.55; O3 -2.16 1.53 3.22; C4 1.76 -1.25 1.97; O5 1.99 -1.41 3.12; Cl6 -0.79 -3.70 2.21; Si(s) -0.93 -1.24 -0.01; Si(s) 0.87 1.29 0.00; Ru(s) -1.75 1.23 -0.16; Ru(s) 1.84 -1.31 0.04; Ru(s) -0.04 -3.65 -0.11"}}, "run_times": ["a search for a fragment's poses with the learned potential PET-MAD (70 atoms): 832 s on 16 vCPUs (AMD EPYC).", "a search for a step's saddles with the learned potential PET-MAD (70 atoms): 1,119 s on 16 vCPUs (AMD EPYC).", "rev-vdW-DF2 search for a saddle and its ends in our DFT code, with the learned potential PET-MAD choosing the steps, 2 runs (70 atoms): 322 to 1,003 s each on 16 vCPUs (AMD EPYC).", "rev-vdW-DF2 relaxation of a slab in our DFT code (64 atoms): 22 s on 16 vCPUs (AMD EPYC).", "rev-vdW-DF2 single point on a slab in our DFT code, with a search for lower electronic states, 3 runs (64 to 70 atoms): 13 to 312 s each on 16 vCPUs (AMD EPYC).", "r²SCAN+rVV10 single point on a slab in our DFT code, with a search for lower electronic states, 2 runs (64 to 70 atoms): 57 to 128 s each on 16 vCPUs (AMD EPYC).", "optB88-vdW single point on a slab in our DFT code, with a search for lower electronic states, 2 runs (64 to 70 atoms): 25 to 49 s each on 16 vCPUs (AMD EPYC).", "RPBE single point on a slab in our DFT code, with a search for lower electronic states, 2 runs (64 to 70 atoms): 15 to 36 s each on 16 vCPUs (AMD EPYC).", "searches for saddles and their ends with a learned potential, and not DFT (70 atoms): 21 s on one shared H100.", "rev-vdW-DF2 force constants of an adsorbate by finite differences in our DFT code (70 atoms): 403 s on 16 vCPUs (AMD EPYC)."]}